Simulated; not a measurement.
{"property": "binding energies and charge levels of a defect pair", "host": "zinc-blende ZnSe", "formula": "ZnSe", "space_group": "F-43m", "defect": "In on a site of Zn next to N on a site of Se", "symbol": "In_Zn–N_Se", "method": "The defects' values and the gaps are calculated by DFT, and not measured. The main ones are the hybrid HSE06's, with r²SCAN's beside them where those were obtained. The program is the DFT code (and for some runs version 0.2.0), a plane-wave PAW code, at 420 eV, with one mean-value k-point in each supercell. In every functional the cell is held at r²SCAN's lattice, and the host's sites and the distances between them are r²SCAN's. At each charge r²SCAN relaxed many starts in the small cell (sites, bonds made or broken, spins and random moves), and the best of those in the main cell. HSE06 then relaxed the best few at the charges that might be stable, with further starts where a carrier might settle on one atom. Charged cells have Kumagai and Oba's correction (Phys. Rev. B 89, 195205), by our own code, with the static permittivity. Band edges are the perfect crystal's in the same functional, a hybrid's from a coarse mesh plus r²SCAN's change to a fine one, and they aren't shifted to the measured gap. As a check of the size, r²SCAN's lowest structures were relaxed again in the large cell. There is no spin–orbit coupling, dispersion term or vibrational energy. Each run's spin is collinear and fixed. Open shells with no net spin were tried only on dangling bonds in a covalent crystal, or where some moments had turned over by themselves. Holes on separate anions were mostly tried only with parallel spins, so their net spin is undecided.", "known_error": "Against 60 measured levels of pairs, most of them in Si and none a deep one in an oxide, this method's HSE06 missed by 0.09 eV on average and by at most 0.42, so close levels or spins may be in the wrong order, and 14 of the 60 came out metastable or at or beyond a band's edge. Against 18 measured binding energies HSE06 missed by 0.21 eV on average and by at most 0.74, nearly always binding too strongly. Other functionals' values weren't checked against measurements. Levels in wide-gap oxides and nitrides are probably less sure, since they move with the share of exact exchange. The large cell moved about 95% of r²SCAN's levels and bindings by 0.09 eV or less, though it tends to move a layered host's further. Searching 61 defects again, with three times the random moves, found a lower state in HSE06 for 5 of them, by 0.2 to 0.5 eV, and at 7 of 183 stable charges.", "definitions": "The two parts are nearest neighbours of their kinds of site, and an interstitial lies beside its partner or on an atom beside it. A binding energy is the separate parts' energy less the pair's, so it's positive where they attract. At a fixed charge the parts share it in the cheapest way that their counted states allow, which may leave a hole (h⁺) or an electron (e⁻) to the crystal. At a given Fermi level each has its own stable charge, and electrons come and go at that level. A neutral defect is the lowest of its neutral state and its charged ones with their carriers given to the crystal, at the band's edge or self-trapped. Each charge has the lowest sites, shape and spin that were found for it, so a level may join states on unlike sites. Levels are thermodynamic. Stable charges, structures and unlabelled values are HSE06's. A level at or just beyond an edge is of a localised state, and may lie inside the real gap, above all where HSE06's is too narrow. Another functional's values are for the same charges, from its own valence band, and may lie outside its own gap. They're left out where no such state was obtained in it, or its lowest isn't counted. A state isn't counted if a carrier has over 30% of its weight spread on the far half of the atoms, so shallow, hydrogen-like levels are missing, and such a donor or acceptor shows as charged across the gap. Nor is one in which the host breaks down at an extreme charge, by joining its anions with more holes than the parts bring or by further atoms leaving their sites, though most that have a milder charge's shape do count, as do most pairs with v_O at +2. Such states weren't searched in full. A state's energy is its cell's less the perfect cell's, with its electrons exchanged at the valence band's top and no reservoir for its atoms. Its nearest atoms are in Å from its middle. An atom's moment is the spin in its share of the cell, which can be a neighbour's dangling bond's. A small v is a vacancy.", "notes_with_values_in_HSE06_unless_they_name_another_method": [], "band_gap_eV": {"HSE06": 2.42, "r2SCAN": 1.87}, "binding_energies": {"at_fixed_charge": [{"reaction": "In_Zn(+1) + N_Se(-1) → In_Zn–N_Se(0)", "binding_eV": {"HSE06": 0.67, "r2SCAN": 0.66, "r2SCAN_in_the_large_cell": 0.66}}], "by_fermi_level_in_HSE06": [{"fermi_level": "the valence band's top", "reaction": "In_Zn(+1) + N_Se(-1) → In_Zn–N_Se(0)", "binding_eV": {"HSE06": 0.67}}, {"fermi_level": "mid-gap", "reaction": "In_Zn(+1) + N_Se(-1) → In_Zn–N_Se(0)", "binding_eV": {"HSE06": 0.67}}, {"fermi_level": "the conduction band's bottom", "reaction": "In_Zn(+1) + N_Se(-1) → In_Zn–N_Se(0)", "binding_eV": {"HSE06": 0.67}}], "between_neutral_defects_in_HSE06": {"binding_eV": {"HSE06": 3.09}, "with_their_carriers_in_the_crystal": ["In_Zn(+1)", "N_Se(-1)"]}, "further_apart_in_r2SCAN": {"charge": 0, "about": "Some pairings beyond nearest neighbours, on the nearest pair's kinds of site, each relaxed once at its spin, with no search. A negative energy means that it's bound more strongly.", "pairings": [{"sites_apart_Å": 4.7, "energy_above_the_nearest_pair_eV": {"r2SCAN": 0.31}}]}}, "stable_charges_in_HSE06": [0], "charge_transition_levels": [], "parts_alone": {"In_Zn": {"stable_charges_in_HSE06": [1], "charge_transition_levels": []}, "N_Se": {"stable_charges_in_HSE06": [-1], "charge_transition_levels": []}}, "states": [{"method": "HSE06", "charge": 2, "stable_for_fermi_levels_eV": null, "net_spin_μB": 0, "structure": "One Se lies between the sites, with 1 N at 1.98 Å and 3 Zn at 2.50 to 2.53 Å. One N lies between the sites, with 1 Se at 1.98 Å, 2 Zn at 2.03 to 2.08 Å and 1 In at 2.18 Å. One In lies 0.40 Å from a 4-fold site of Zn, with 1 N at 2.18 Å and 3 Se at 2.57 to 2.64 Å. A 4-fold site of Se is empty, 1.02 Å from the Se, 2.94 Å from the N and 4.32 Å from the In. A 4-fold site of Se is empty, 3.10 Å from the Se, 1.15 Å from the N and 2.20 Å from the In. The two empty sites are 4.01 Å apart.", "energy_eV": {"HSE06": 2807.441}, "of_which_Kumagai_Oba_correction_eV": 0.432}, {"method": "HSE06", "charge": 1, "stable_for_fermi_levels_eV": null, "net_spin_μB": 1, "structure": "One N lies 0.49 Å from a 4-fold site of Se, with 2 Zn at 1.99 Å and 1 In at 2.12 Å. One In lies on a 4-fold site of Zn, with 1 N at 2.12 Å and 3 Se at 2.60 to 2.61 Å. Those two atoms are 2.12 Å apart. Its largest moments, in μB, are 0.88 on N.", "energy_eV": {"HSE06": 2806.955}, "of_which_Kumagai_Oba_correction_eV": 0.106}, {"method": "HSE06", "charge": 0, "stable_for_fermi_levels_eV": [0.0, 2.42], "net_spin_μB": 0, "structure": "One In lies 0.41 Å from a 4-fold site of Zn, with 1 N at 2.10 Å, 3 Se at 2.63 Å and 3 Zn at 3.34 Å. One N lies on a 4-fold site of Se, with 3 Zn at 1.99 to 2.00 Å and 1 In at 2.10 Å. Those two atoms are 2.10 Å apart.", "energy_eV": {"HSE06": 2806.367}, "of_which_Kumagai_Oba_correction_eV": 0, "nearest_atoms": ["In 0.61 0.61 -0.61", "N -0.61 -0.61 0.61", "Zn -1.75 -1.75 -0.55", "Zn -1.76 0.55 1.75", "Zn 0.55 -1.76 1.76", "Se -0.61 2.26 -2.26", "Se 2.26 -0.61 -2.26", "Se 2.26 2.26 0.61"]}, {"method": "HSE06", "charge": -1, "stable_for_fermi_levels_eV": null, "net_spin_μB": 1, "structure": "One N lies on a 4-fold site of Se, with 3 Zn at 1.97 Å and 1 In at 2.14 Å. One In lies 0.50 Å from a 4-fold site of Zn, with 1 N at 2.14 Å, 3 Se at 2.71 Å and 3 Zn at 3.30 to 3.31 Å. Those two atoms are 2.14 Å apart. Its largest moments, in μB, are 0.16 on In and 0.10 on N.", "energy_eV": {"HSE06": 2809.201}, "of_which_Kumagai_Oba_correction_eV": 0.117}], "search": {"charges_tried": [-2, -1, 0, 1, 2], "r2SCAN_relaxations_in_the_small_cell": 265, "r2SCAN_relaxations_in_the_main_cell": 23, "HSE06_relaxations": 7}, "host_crystal": {"lattice": "relaxed in r²SCAN", "primitive_cell_Å": ["2.8330 -2.8330 0.0000", "-2.8330 0.0000 -2.8330", "2.8330 2.8330 0.0000"], "atoms_Å": ["Zn 0.0000 0.0000 0.0000", "Se 1.4165 -1.4165 -1.4165"], "static_permittivity_in_r2SCAN_xx_yy_zz": [9.5, 9.5, 9.5], "supercells": {"small": {"atoms": 64, "nearest_image_Å": 11.3}, "main": {"atoms": 216, "nearest_image_Å": 17.0, "matrix": [[-3, 0, 3], [-3, 0, -3], [-3, -6, -3]], "k_point": [0.23, -0.23, -0.25]}, "large": {"atoms": 440, "nearest_image_Å": 23.7}}}, "run_times": ["search of many r²SCAN relaxations, four at a time, in the small cell, 9 runs (64 atoms): 1,163 to 2,288 s each on 16 vCPUs (AMD EPYC, Intel Xeon).", "r²SCAN relaxation, in the main cell: 73 s on 32 vCPUs (AMD EPYC).", "r²SCAN relaxation, in the main cell, 24 runs: 7 to 19 s each on one H100.", "HSE06 band edges, in the primitive cell (2 atoms): 11 s on 32 vCPUs (AMD EPYC).", "r²SCAN band edges, in the primitive cell, 2 runs (2 atoms): 5 to 31 s each on 32 vCPUs (AMD EPYC).", "HSE06 relaxation, in the main cell, 8 runs: 16 to 5,664 s each on one H100.", "r²SCAN relaxation, in the large cell, 2 runs: 13 to 17 s each on one H100."]}